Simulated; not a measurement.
{"formula": "SrSn3S4", "space_group": "Pm", "property": "relaxed structure and formation energy", "method": {"name": "r²SCAN+rVV10", "program": "dft", "known_error": "On compounds with a large volume per atom in our tests, it missed measured formation enthalpies by 0.06 eV per atom and volumes by 1.7% on average. Its competing phases and elements may have used one too. Put on one zero, their energies agreed within 0.13 meV per atom in nine of ten, but about one magnetic run in fifty ended in another state."}, "notes": ["A learned potential took the relaxation's first steps, and DFT finished it. No distortion of lower symmetry was looked for, except any that an order of spins or orbitals brings, so the crystal may be unstable against one.", "The values with spin–orbit coupling rest on a further run, with no atom moved. All the others leave it out.", "The hull is built from a list of measured and predicted phases of these elements, in the same method. Most of those were relaxed by a learned potential and then loosely by DFT, which in a few left the potential's cell as it was.", "A label such as Sn1 counts that element's sites, in the structure's order.", "The formation energy is relative to fcc Sr (ferromagnetic in r²SCAN+rVV10, unlike the real metal; the moments lower that metal by about 8 meV per Sr atom), grey Sn and orthorhombic S₈.", "Our list of phases has no other structure of this formula, so none was compared."], "caution": "Some of these results are doubtful; see the notes after them.", "structure": {"cell": {"a": 4.332, "b": 4.044, "c": 11.374, "beta": 92.04}, "sites": [["Sr", "1a", 0, 0, 0], ["Sn", "1a", 0.2075, 0, 0.5103], ["Sn", "1b", 0.5227, 0.5, 0.7302], ["Sn", "1b", 0.7185, 0.5, 0.2417], ["S", "1a", 0.3308, 0, 0.2518], ["S", "1a", 0.9171, 0, 0.7372], ["S", "1b", 0.4901, 0.5, 0.956], ["S", "1b", 0.8238, 0.5, 0.4628]], "relaxed_in": "r²SCAN+rVV10", "before_relaxation": {"source": "a calculated one from the Open Quantum Materials Database", "space_group": "Pm", "cell": {"a": 4.326, "b": 4.104, "c": 11.561, "beta": 92.93}, "sites": [["Sr", "1a", 0, 0, 0], ["Sn", "1a", 0.183, 0, 0.51], ["Sn", "1b", 0.5093, 0.5, 0.7364], ["Sn", "1b", 0.6872, 0.5, 0.2471], ["S", "1a", 0.2872, 0, 0.2556], ["S", "1a", 0.91, 0, 0.7417], ["S", "1b", 0.4916, 0.5, 0.9636], ["S", "1b", 0.7888, 0.5, 0.4699]]}}, "values": {"formation_energy_eV_per_atom": -0.985, "energy_above_hull_meV_per_atom": 32, "cohesive_energy_eV_per_atom": 4.07, "band_gap_eV": 0.87, "gap_is_direct": false, "least_direct_gap_eV": 0.93, "density_g_per_cm3": 4.77, "volume_Å3_per_atom": 24.89, "magnetic_order": "none", "formation_energy_with_spin_orbit_eV_per_atom": -0.977, "band_gap_with_spin_orbit_eV": 0.82, "least_direct_gap_with_spin_orbit_eV": 0.87, "dimensions_of_bonding": 3, "is_polar": true, "nearest_neighbours_Å": {"Sn–S": 2.54, "Sr–S": 2.99}, "neighbours": {"Sr": "6 S at 2.99 to 3.16 Å [SrS₆ octahedron, angles 77 to 117°]", "Sn1": "4 S (2 at 2.66, 1 at 2.91 and 1 at 3.01 Å) and 2 Sn at 3.46 Å [SnS₄, all to one side, with angles of 84, 86, 99 and 165°; 2 more S at 3.41 Å]", "Sn2": "6 S (3 at 2.58 to 2.65 and 3 at 3.32 to 3.35 Å) and 2 Sn at 3.46 Å", "Sn3": "6 S (3 at 2.54 to 2.63 and 3 at 3.33 to 3.36 Å) [SnS₃ trigonal pyramid]", "S1": "5 Sn (2 at 2.63, 1 at 3.01 and 2 at 3.33 Å, the nearest two 100° apart) and 1 Sr at 3.16 Å", "S2": "5 Sn (2 at 2.65, 1 at 2.91 and 2 at 3.32 Å) and 1 Sr at 3.00 Å", "S3": "1 Sn at 2.58 Å and 4 Sr (2 at 2.99 and 2 at 3.02 Å)", "S4": "3 Sn (1 at 2.54 and 2 at 2.66 Å)"}, "shortest_distances_of_other_pairs_Å": {"Sr–Sn": 3.66}, "lowest_mixture_of_other_formulas": [{"formula": "SnS", "space_group": "Pnma", "share_of_atoms": 0.5, "formation_energy_eV_per_atom": -0.522, "structure_is_from": "the Materials Project"}, {"formula": "SrSnS2", "space_group": "P2_1/c", "share_of_atoms": 0.5, "formation_energy_eV_per_atom": -1.512, "structure_is_by_analogy": true}], "energy_above_that_mixture_meV_per_atom": 32}, "notes_on_the_results": {"notes": ["Through its 6 S, Sr shares edges with 4 Sr and 8 Sn, and corners with 4 Sr (Sr–S–Sr 161°) and 2 Sn. Through its 4 S, Sn1 shares edges with 4 Sn, and corners with 2 Sr and 6 Sn (Sn–S–Sn 67 to 100°). Through their 6 S, Sn2 and Sn3 each share edges with 4 Sr and 6 Sn, and corners with 8 Sn (Sn–S–Sn 67 to 167°).", "No moments survive from a start with parallel spins.", "The band gap is indirect, from a point near k = (0.49, 0, −0.13) to a point near k = (0, 0.38, 0). The least direct gap lies at a point near k = (0.47, 0, −0.22). Here k is in the reciprocal axes of the conventional cell.", "At its size, the gap in r²SCAN+rVV10 is typically 20 to 40% too narrow, by our tests, and can be under half the real one."]}, "run_times": {"relaxation_and_ground_state": ["The learned potential PET-MAD, first guess at the structure, which DFT may not use (8 atoms): 13 s on 4 vCPUs (AMD EPYC).", "r²SCAN+rVV10 single point, 2 runs (8 atoms): 7 s (32 k-points) and 14 s (50 k-points, spin-polarised) on 4 vCPUs (Intel Xeon).", "r²SCAN+rVV10 relaxation (8 atoms, 50 k-points, 9 steps): 4 s on one H100 GPU.", "r²SCAN+rVV10 relaxation (8 atoms, 196 k-points, 6 steps): 18 s on 16 vCPUs (AMD EPYC).", "r²SCAN+rVV10 single point with band energies, 5 runs (8 atoms, 50 k-points): from 8 s (bands at 19 k-points) to 17 s (bands at 113 k-points) on 4 vCPUs (Intel Xeon 6975P-C), summing to 63 s.", "r²SCAN+rVV10+SOC single point with band energies (8 atoms, 32 k-points, bands at 14 k-points): 30 s on 4 vCPUs (Intel Xeon 6975P-C).", "Together these used 13 vCPU-minutes and 4 s of an H100."]}}